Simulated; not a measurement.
{"formula": "Cr2Se2BrCl", "space_group": "Pmm2", "property": "effective masses", "method": {"name": "r²SCAN+rVV10 without spin–orbit coupling or phonons, as the bare bands' conductivity masses, averaged over each edge's carriers at 300 K", "program": "The DFT code and BoltzTraP2 26.3.1", "known_error": "We have no test on magnets, whose masses depend strongly on the functional."}, "notes": ["The layers lie in the ab plane.", "A carrier's mass is the harmonic mean over directions.", "The distance to the next band is the least at one k-point, among the states within 0.1 eV of the edge.", "A density-of-states mass is that of one band with both spins which would hold as many carriers.", "The moments are held in their order, which a real crystal may have lost at 300 K. Another order, even of nearly the same energy, can halve or double a heavy mass.", "Coordinates of k are in the reciprocal axes of the conventional cell.", "The remaining notes are on the crystal's structure and ground state.", "Without a U, the gap in r²SCAN+rVV10 of a compound with moments on an open d shell can be several times too narrow.", "r²SCAN+rVV10 can choose the wrong magnetic order, or give one to a crystal that really has none."], "caution": "Some of these results are doubtful; see the notes after them.", "values": {"electron_mass_mₑ": 0.61, "electron_masses_by_direction_mₑ": {"along b": 0.21, "along a": 8.2, "along c": 12}, "electron_mass_within_layers_mₑ": 0.41, "electron_density_of_states_mass_mₑ": 2.1, "effective_density_of_conduction_states_at_300_K_per_cm3": 7.9e+19, "conduction_bottom_at": "zone-boundary point k = (0, 0, 0.5)", "distance_to_the_next_conduction_band_of_its_spin_eV": 0.01, "distance_to_the_conduction_bottom_of_the_other_spin_eV": 1.42, "hole_mass_mₑ": 0.4, "hole_masses_by_direction_mₑ": {"along b": 0.22, "along a": 0.34, "along c": 12}, "hole_mass_within_layers_mₑ": 0.27, "hole_density_of_states_mass_mₑ": 0.83, "effective_density_of_valence_states_at_300_K_per_cm3": 1.9e+19, "valence_top_at": "Γ", "distance_to_the_next_valence_band_of_its_spin_eV": 0.15, "distance_to_the_valence_top_of_the_other_spin_eV": 0.04}, "structure": {"cell": {"a": 3.565, "b": 5.037, "c": 7.513}, "sites": [["Cr", "1a", 0, 0, 0], ["Cr", "1d", 0.5, 0.5, 0.2851], ["Se", "1b", 0, 0.5, 0.0516], ["Se", "1c", 0.5, 0, 0.2344], ["Br", "1b", 0, 0.5, 0.5192], ["Cl", "1c", 0.5, 0, 0.7893]], "relaxed_in": "r²SCAN+rVV10", "starting_structure": "a calculated one, made by putting other elements into a structure from the Materials Project or the Crystallography Open Database and relaxing it with the learned potential PET-OMat"}, "ground_state": {"method": "r²SCAN+rVV10", "program": "dft", "energy_above_hull_meV_per_atom": 17, "magnetic_order": "ferromagnetic", "kind_of_order_is_decided_in_this_method": false}, "notes_on_the_results": {"notes": ["HSE06 puts the conduction bottom near k = (0, 0, 0.21), so the electrons' masses may differ from these.", "The gap of these bands, 0.55 eV, is well under HSE06's, 1.07, but HSE06 can overstate the gaps of such compounds, so either may be the nearer.", "The real crystal may be a metal, without these band edges.", "The remaining notes are on the crystal's structure and ground state.", "Another structure of this formula, one from our own calculations in space group P3m1, lies 16 meV per atom below the crystal.", "The magnetic order is undecided, since the lowest states are too close to rank with confidence.", "The gap depends on the order: in r²SCAN+rVV10 and on the same k-points, another state, with opposed spins and no net moment, has a gap that is 0.06 eV wider."]}, "run_times": {"this_property": ["r²SCAN+rVV10 single point with band energies, 6 runs (6 atoms, 288 k-points, spin-polarised): from 8 s (bands at 233 k-points) to 32 s (bands at 320 k-points) on 16 vCPUs, summing to 1.9 min.", "r²SCAN+rVV10 single point with band energies (6 atoms, 288 k-points, bands at 1 k-point, spin-polarised): 25 s on 4 vCPUs (Intel Xeon).", "BoltzTraP2, band interpolation and Boltzmann transport (6 atoms, 7 bands, 764 irreducible k-points): 34 s on 4 vCPUs (Intel Xeon).", "Together these used 35 vCPU-minutes."]}}